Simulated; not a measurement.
{"formula": "Mn2ZrSnO6", "space_group": "R3", "property": "orbital make-up of the electronic states", "method": {"name": "r²SCAN+U (U = 1.7 eV on Mn), with Löwdin's projections of the states", "program": "our DFT code", "known_error": "In our tests on eleven compounds of Cr to Ni, VASP's U, which acts on other orbitals than our DFT code's, gave the d states 1 to 9 points more of the valence edge, in one made the lowest empty state another band's, and moved the d states' centre up by up to 0.4 eV and the anion's p down by up to 0.6 in the five where those were compared, while another choice of orbitals often changes a share by 10 to 60% of itself."}, "notes": ["Our DFT code projects the states on free atoms' orbitals, made orthogonal by Löwdin's method, and our own script averages over energy, so counts and shares are approximate.", "A shell's centre is the mean energy of the middle 80% of its filled states, over all its element's atoms, and its marks are the means around their 10% and 90% points. Its count includes its share of the bonds, so a formally empty shell has one too.", "What a shell has below the lowest energy that is counted, as in the 2s bands of N, O and F, is left out, so its count can be short.", "Energies are from the valence-band top, and states are counted down to −12 eV, or −17 for Sn 5s. A shell may have gaps between its marks, so its centre is a mean and needn't be a level. Weight in a distant band can pull a mark far out, and the centre too.", "The U lowers the filled states of the shell that it acts on and raises the empty ones, so these figures depend on its size.", "The shares of the highest filled and the lowest empty state are means over any states that are degenerate with them. Those within 0.3 eV can differ, since a flatter band nearby can outweigh that state.", "These states are calculated without spin–orbit coupling, which would split Sn 5p.", "The remaining notes are on the crystal's structure and ground state.", "In our tests on oxides of divalent Mn or Ni, the gap in r²SCAN with a U was mostly too narrow, by up to 1.8 eV.", "r²SCAN+U can choose the wrong magnetic order, or give one to a crystal that really has none."], "caution": "Some of these results are doubtful; see the notes after them.", "values": {"filled_shells": {"Mn 3d": {"electrons_per_atom": 5.2, "centre_eV": -2.2, "lower_mark_eV": -4.5, "upper_mark_eV": -0.2}, "Zr 4d": {"electrons_per_atom": 1.8, "centre_eV": -4.26, "lower_mark_eV": -5.9, "upper_mark_eV": -2.1}, "Sn 5s": {"electrons_per_atom": 0.6, "centre_eV": -7.39, "lower_mark_eV": -7.6, "upper_mark_eV": -5.5}, "Sn 5p": {"electrons_per_atom": 0.9, "centre_eV": -5.02, "lower_mark_eV": -5.7, "upper_mark_eV": -2.9}, "O 2p": {"electrons_per_atom": 5.1, "centre_eV": -3.31, "lower_mark_eV": -5.6, "upper_mark_eV": -1.3}}, "shares_within_0.3_eV_of_the_valence_band_top_percent": {"Mn 3d": 50, "O 2p": 46, "Zr 4d": 1, "the rest": 3}, "shares_within_0.3_eV_of_the_conduction_band_bottom_percent": {"Sn 5s": 16, "O 2p": 10, "Mn 3d": 4, "Zr 4d": 2, "Sn 5p": 2, "the rest": 67}, "shares_of_the_highest_filled_state_percent": {"O 2p": 50, "Mn 3d": 46, "Zr 4d": 1, "the rest": 2}, "shares_of_the_lowest_empty_state_percent": {"Sn 5s": 15, "O 2p": 7, "Mn 3d": 4, "Sn 5p": 2, "Zr 4d": 1, "the rest": 71}}, "structure": {"cell": {"a": 5.403, "c": 14.291}, "sites": [["Mn", "3a", 0, 0, 0], ["Mn", "3a", 0, 0, 0.4955], ["Zr", "3a", 0, 0, 0.2169], ["Sn", "3a", 0, 0, 0.7142], ["O", "9b", 0.0467, 0.3502, 0.7842], ["O", "9b", 0.0486, 0.6932, 0.286]], "relaxed_in": "r²SCAN+U (U = 1.7 eV on Mn)", "starting_structure": "a calculated one from the Alexandria database"}, "ground_state": {"method": "r²SCAN+U", "program": "our DFT code", "energy_above_hull_meV_per_atom": 28, "magnetic_order": "ferrimagnetic"}, "notes_on_the_results": {"notes": ["The rest of the states lies in shells that aren't named, such as most elements' outer s, or in no orbital, as between the atoms. At the conduction-band bottom it is so large that the named shells are a poor description. Most metals' empty p shells aren't projected on, so their neighbours' counts and shares take in part of that weight.", "The remaining notes are on the crystal's structure and ground state.", "Its opposed Mn moments are equal, as in an antiferromagnet, and it counts as ferrimagnetic only because no symmetry relates their sites."]}, "run_times": {"this_property": ["Our DFT code, r²SCAN+U single point with density of states (10 atoms, 6×6×6 k-mesh, 13×13×13 k-mesh for the density of states, spin-polarised): 43 s on 16 vCPUs (AMD EPYC)."]}}